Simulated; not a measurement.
{"step": "Al(N(CH3)2)3* → Al(N(CH3)2)2* + N(CH3)2*", "face": "θ-CuAl₂(101)", "about": "Part of a network of reactions for the thermal atomic layer deposition of CuAl2 on itself. The slab was cut from the crystal at rev-vdW-DF2's lattice (a = 6.044, c = 4.870 Å), and is 6.3 Å thick, with its lowest 42% of atoms held and Al and Cu outermost. In rev-vdW-DF2 its surface energy is 20% above that of the lowest face that was tried, (001), at chemical potentials midway between those of the film's equilibria with its two neighbouring solids. In rev-vdW-DF2's tests of this slab with Cl, CO and an adatom, a finer k-mesh than the energies' moved an energy of adsorption by up to 0.03 eV (2.5%), a wider cell (where the site was the same) by 0.01 eV (1.1%), and more held layers by 0.11 eV (10.4%), where the percentages are of those energies' mean size. By rev-vdW-DF2's static energies this ending would take up more Al even at the film's Al-poor limit, so a lone fragment here binds to a face that would probably be partly covered. The film is taken to be this form of the crystal, though it may grow in another, or be amorphous.", "method": "Plane-wave PAW DFT in our DFT code. rev-vdW-DF2 made the structures and vibrations, from starts that learned potentials proposed, and r²SCAN+rVV10, optB88-vdW and RPBE are single points on those structures. optB88-vdW is close kin to rev-vdW-DF2, so their agreement shows little, and RPBE has no dispersion, so it binds large fragments too weakly. A star marks what is adsorbed. Each fragment is alone in its cell on a clean face, where a film that grows is crowded and rough. Energies are electronic, with no zero-point energy unless they say so. The slab is Al64Cu32, with its lowest 40 atoms held, in a cell of 1.88 nm² by 25 Å, with a dipole correction. Its k-mesh is 2×2 shifted for structures and 2×2 shifted for energies, which are extrapolated from a Gaussian smearing of 0.2 eV. Each energy had a search for lower electronic states. rev-vdW-DF2's also tested for a magnet, and the other methods have spin only where it found one. Wavenumbers are with the slab held still, so by the reduced mass the stretch of a bond to one of its atoms is too low, by up to about half where that atom is much the lighter. Reactants and products are each at their lowest found, and apart, from runs that aren't among those timed here. For a metal complex that any cycle doses, a whole silane, H2, O2, O3 and N2O, that is only among the forms in which it lands from the gas. Free molecules and solids were relaxed in rev-vdW-DF2 too, in cells and meshes of their own, and each method has one cutoff for them and the slab. Atoms count as bonded within 1.22 times the sum of their covalent radii plus 0.1 Å, and hollows of different stacking aren't told apart.", "search": "The learned potential PET-MAD began 18 scans and 40 guesses with the bonds half made, and refined the lowest, which it also tried at 24 other places. Another learned potential climbed from 32 copies of the lowest tops. DFT tried 4 of the lowest paths, and a lower one may exist. Moves between sites and conformers are taken to be faster than the step. One calculator jumped between all these structures, which is the likely cause of any warning on its trajectory's energy.", "known_errors": ["Against 15 barriers of small molecules on Ru, Rh, Ir and NiAl, derived from measurements (three are those of functionals that match molecular beams, one of them RPBE), the mean absolute error was 0.41 eV (46% of the mean size) in rev-vdW-DF2, 0.50 (55%) in r²SCAN+rVV10, 0.35 (39%) in optB88-vdW and 0.16 (18%) in RPBE. On average rev-vdW-DF2 put the 7 from the gas 0.56 eV (77%) too low, the 5 splittings on the surface 0.29 eV (31%) too low and the 3 recombinations 0.28 eV (22%) too high. In rev-vdW-DF2, 29 differences between them of over 0.2 eV (0.87 on average) were 58% off, and 86% had the right sign. So rev-vdW-DF2 missed our pass mark (0.2 eV and 25%, with differences under 50% off and 85% right in sign). RPBE met it. Trends between faces are barely tested. No measured case had a halogen, a precursor or a large ligand, or was on Mo or a silicide.", "In all 26 whole reactions that were checked against tabulated enthalpies (of metal halides, carbonyls and RuO₄), all four methods put the way from the gaseous precursor to the film too far uphill, by a mean 1.6 to 1.9 eV a molecule (47% to 57% of the mean size). Their spread doesn't show this error, and how it's shared among the steps is unknown.", "A random 162 steps were searched again on PET-MAD alone, about three times as hard and from another seed. In rev-vdW-DF2 its top was over 0.1 eV lower (about 14% of a typical barrier) in 24, and that much higher in 11. Only 10 of the lower ones were converged saddles that lead to the products, and those were at most 0.5 eV lower.", "As a test of the program alone, VASP made r²SCAN+rVV10 single points on the same structures for 1099 steps of smaller fragments without spin. Its barriers differed from our DFT code's by a mean 0.004 eV (0.6% of their mean size), and by at most 0.03."], "outcome": "The top is a saddle that was converged on DFT's forces, with a negative curvature along its mode. DFT relaxations from its two sides gave the structures before and after it. Those could stop at 0.05 eV/Å, so either may be a shelf and no true minimum.", "top_above_the_reactants_eV": {"rev-vdW-DF2": 0.47, "r²SCAN+rVV10": 0.5, "optB88-vdW": 0.47, "RPBE": 0.38, "range": "0.12 eV, 26% of their mean size (0.03 eV without RPBE)"}, "top_above_the_free_molecule_eV": {"rev-vdW-DF2": -1.93, "r²SCAN+rVV10": -2.2, "optB88-vdW": -2.03, "RPBE": -0.33, "range": "1.87 eV, 115% of their mean size (0.27 eV without RPBE)", "signs": "agree"}, "reaction_energy_eV": {"rev-vdW-DF2": -0.05, "r²SCAN+rVV10": -0.18, "optB88-vdW": 0.11, "RPBE": 0.03, "range": "0.29 eV, of values near zero (0.29 eV without RPBE)", "signs": "differ"}, "rates": {"about": "By transition-state theory, at kT/h over the highest in free energy of the top and the two sides, with no tunnelling, diffusion or count of equivalent paths. Where two fragments meet, a constant is per site, and is to be multiplied by both coverages. The adsorbate's atoms vibrate harmonically on a rigid slab, with imaginary modes and those under 50 cm⁻¹ raised to that, which understates the entropy of what is loosely bound.", "°C": [200, 300, 400], "forward": {"rev-vdW-DF2_zero_point_change_to_the_top_eV": -0.03, "rev-vdW-DF2_prefactor_over_the_top_at_300_°C_per_s": "9.6e+12", "log10_rate_constant_per_s": {"rev-vdW-DF2": [8.3, 9.1, 9.7], "r²SCAN+rVV10": [8.0, 8.9, 9.5], "optB88-vdW": [8.2, 9.1, 9.7], "RPBE": [9.2, 9.9, 10.4], "range": [1.2, 1.0, 0.9], "range_without_RPBE": [0.3, 0.2, 0.2]}}, "backward": {"rev-vdW-DF2_zero_point_change_to_the_top_eV": -0.02, "rev-vdW-DF2_prefactor_over_the_top_at_300_°C_per_s": "4.0e+13", "log10_rate_constant_per_s": {"rev-vdW-DF2": [8.3, 9.2, 9.9], "r²SCAN+rVV10": [6.6, 7.9, 8.8], "optB88-vdW": [9.9, 10.6, 11.0], "RPBE": [10.0, 10.7, 11.1], "range": [3.4, 2.8, 2.3], "range_without_RPBE": [3.3, 2.7, 2.2]}}, "from_the_gas": {"about": "Of an ideal gas that is trapped at every collision, and then either leaves or takes this step, on 15 sites a nm².", "collisions_per_site_and_s_at_10_Pa": [6400.0, 5800.0, 5400.0], "log10_chance_per_collision": {"rev-vdW-DF2": [0.0, 0.0, 0.0], "r²SCAN+rVV10": [0.0, 0.0, 0.0], "optB88-vdW": [0.0, 0.0, 0.0], "RPBE": [-2.9, -3.3, -3.6], "range": [2.9, 3.3, 3.6], "range_without_RPBE": [0.0, 0.0, 0.0]}}}, "in_rev-vdW-DF2": {"apart": {"Al(N(CH3)2)3*": "Al to 2 Al and 1 Cu; N to 1 Al (×2)", "Al(N(CH3)2)2*": "Al to 4 Al and 1 Cu; N to 1 Al (×2)", "N(CH3)2*": "N to 1 Al and 1 Cu"}, "along_the_path": {"before": {"eV_against_the_top_on_the_structures_mesh": -0.47, "parting_Al1–N15_Å": 2.02, "bonded": "Al to 2 Al and 1 Cu; N to 1 Al (×2)"}, "top": {"eV_against_the_top_on_the_structures_mesh": 0.0, "parting_Al1–N15_Å": 3.08, "bonded": "Al to 3 Al and 1 Cu; N to 1 Al (×2)"}, "after": {"eV_against_the_top_on_the_structures_mesh": -0.33, "parting_Al1–N15_Å": 4.1, "bonded": "Al to 2 Al and 1 Cu; N to 1 Al; N to 1 Al and 1 Cu"}}, "at_the_top": {"bonds_to_the_slab_Å": {"Al1–Cu(s)": [2.32], "Al1–Al(s)": [2.95, 2.98, 3.12], "N6–Al(s)": [2.1], "N15–Al(s)": [1.86]}, "own_bonds_Å": {"Al1–N6": 1.93, "C2–N6": 1.48, "N6–C7": 1.48, "C11–N15": 1.46, "N15–C16": 1.46, "Al1–N24": 1.79, "C20–N24": 1.45, "N24–C25": 1.45}, "bader_charge_e": -0.41, "bader_charges_e": {"Al1": 2.04, "C2": 0.29, "N6": -1.5, "C7": 0.28, "C11": 0.33, "N15": -1.39, "C16": 0.33, "C20": 0.34, "N24": -1.41, "C25": 0.36}, "work_function_eV": {"clean": 4.58, "with_it": 3.94}, "d_band_centre_of_the_bonded_atoms_when_clean_eV": -3.3, "largest_move_of_a_slab_atom_Å": 0.56, "wavenumbers_cm-1": "112i 50 56 70 76 84 105 113 148 168 175 182 191 202 206 219 239 244 254 261 266 274 291 320 360 376 433 491 532 647 882 926 972 1015 1038 1052 1068 1069 1076 1086 1110 1122 1126 1132 1157 1202 1223 1258 1382 1386 1393 1406 1408 1409 1413 1415 1419 1422 1425 1431 1432 1438 1447 1450 1457 1467 2853 2859 2862 2864 2884 2888 2897 2900 2902 2915 2949 2953 2960 2961 2968 2972 3004 3041", "structure_Å": "Al1 0.00 0.00 1.83; C2 2.71 -0.73 2.64; H3 2.58 -1.71 2.18; H4 3.78 -0.47 2.58; H5 2.44 -0.79 3.70; N6 1.90 0.29 1.93; C7 2.22 1.62 2.49; H8 2.02 1.65 3.57; H9 1.62 2.41 2.00; H10 3.29 1.86 2.32; C11 1.12 -3.82 2.47; H12 0.84 -4.88 2.62; H13 1.31 -3.38 3.47; H14 2.07 -3.81 1.90; N15 0.08 -3.08 1.77; C16 -1.19 -3.19 2.48; H17 -1.09 -2.82 3.52; H18 -1.55 -4.23 2.52; H19 -1.97 -2.59 1.99; C20 -2.38 0.16 3.33; H21 -2.75 0.23 2.30; H22 -2.85 -0.73 3.80; H23 -2.75 1.05 3.88; N24 -0.93 0.08 3.36; C25 -0.41 0.01 4.71; H26 -0.80 -0.88 5.25; H27 0.68 -0.05 4.72; H28 -0.71 0.90 5.30; Al(s) 2.18 0.16 -0.15; Cu(s) -0.47 -0.20 -0.43; Al(s) -0.51 2.27 -0.02; Al(s) 0.11 -2.52 0.00"}}, "notes": ["Whatever has over nine atoms other than H is in a wider cell than the rest. Each energy is taken against its own cell's clean slab."], "run_times": ["a search for a fragment's poses with the learned potential PET-MAD (124 atoms): 2,569 s on 16 vCPUs (AMD EPYC).", "a search for a step's saddles with the learned potential PET-MAD (124 atoms): 1,061 s on 16 vCPUs (Intel Xeon).", "rev-vdW-DF2 search for a saddle and its ends in our DFT code, with the learned potential PET-MAD choosing the steps, 2 runs (124 atoms): 684 to 1,242 s each on 16 vCPUs (AMD EPYC, Intel Xeon).", "rev-vdW-DF2 relaxation of a slab in our DFT code (96 atoms): 142 s on 16 vCPUs (Intel Xeon).", "rev-vdW-DF2 single point on a slab in our DFT code, with a search for lower electronic states, 3 runs (96 to 124 atoms): 40 to 200 s each on 16 vCPUs (AMD EPYC, Intel Xeon).", "r²SCAN+rVV10 single point on a slab in our DFT code, with a search for lower electronic states, 2 runs (96 to 124 atoms): 99 to 136 s each on 16 vCPUs (AMD EPYC, Intel Xeon).", "optB88-vdW single point on a slab in our DFT code, with a search for lower electronic states, 2 runs (96 to 124 atoms): 31 to 92 s each on 16 vCPUs (AMD EPYC, Intel Xeon).", "RPBE single point on a slab in our DFT code, with a search for lower electronic states, 2 runs (96 to 124 atoms): 27 to 75 s each on 16 vCPUs (AMD EPYC, Intel Xeon).", "searches for saddles and their ends with a learned potential, and not DFT (124 atoms): 46 s on one shared H100.", "rev-vdW-DF2 force constants of an adsorbate by finite differences in our DFT code, 5 runs (124 atoms): 567 to 902 s each on 16 vCPUs (AMD EPYC, Intel Xeon)."]}